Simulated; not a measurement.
{"formula": "WNi5Cu2", "space_group": "I4/mmm", "property": "plasma frequency and Fermi velocity", "method": {"name": "r²SCAN", "program": "The DFT code and BoltzTraP2 26.3.1", "known_error": "In our tests on 28 metals, its plasma frequencies missed the measured ones by 13% in the median and were mostly too high, most of all in the magnets Fe and FeSn, at 1.7 and 2.6 times the measured."}, "notes": ["BoltzTraP2 interpolated the bands from 525 irreducible k-points. The sums over the Fermi surface are at 300 K, without spin–orbit coupling. The plasma frequency is Drude's, unscreened. All electrons are taken to have one mean free path λ, which isn't calculated. Correlations that make electrons heavier are left out."], "structure": {"cell": {"a": 3.595, "c": 13.966}, "sites": [["W", "2a", 0, 0, 0], ["Ni", "2b", 0, 0, 0.5], ["Ni", "8g", 0, 0.5, 0.1242], ["Cu", "4e", 0, 0, 0.2528]], "relaxed_in": "r²SCAN", "starting_structure": "a calculated one from the Alexandria database"}, "values": {"plasma_frequency_eV": 3.41, "rms_fermi_velocity_1e5_m_per_s": 2.33, "resistivity_times_mean_free_path_1e-16_ohm_m2": 12.1, "lowest_plasma_frequency_eV": 3.33, "highest_plasma_frequency_eV": 3.45, "resistivity_times_mean_free_path_along_best_axis_1e-16_ohm_m2": 11.4, "resistivity_times_mean_free_path_along_worst_axis_1e-16_ohm_m2": 14.0}, "ground_state": {"method": "r²SCAN", "program": "dft", "energy_above_hull_meV_per_atom": 29, "magnetic_order": "none"}, "notes_on_the_results": {"notes": ["The plasma frequency is 3.45 eV in the ab plane and 3.33 along c, with a root mean square of 3.41. On their own k-mesh, these sums have 0.92 states per eV and atom at the Fermi level.", "The resistivity times λ is 11.4 × 10⁻¹⁶ Ω m² in the ab plane and 14.0 along c, with a harmonic mean of 12.1."]}, "run_times": {"this_property": ["r²SCAN single point with band energies, 2 runs (8 atoms, 512 k-points): 14 s (bands at 87 k-points) and 20 s (bands at 212 k-points) on 4 vCPUs (AMD EPYC).", "r²SCAN single point with band energies, 3 runs (8 atoms, 512 k-points): from 9 s (bands at 320 k-points) to 13 s (bands at 525 k-points) on 16 vCPUs (AMD EPYC), summing to 33 s.", "BoltzTraP2, band interpolation and Boltzmann transport, 3 runs (8 atoms): from 4 s (8 bands, 87 irreducible k-points) to 8 s (7 bands, 525 irreducible k-points) on 4 vCPUs (AMD EPYC), summing to 18 s.", "Together these used 12 vCPU-minutes."]}}